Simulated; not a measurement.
{"formula": "Co2Ge", "space_group": "P6_3/mmc", "property": "band gap", "method": {"name": "HSE06, without phonons or spin–orbit coupling", "program": "dft", "known_error": "In our tests HSE06 closed several narrow gaps, of up to 0.3 eV, and an optical one of 0.75 eV. A zero can also be false where the real crystal has a lower symmetry."}, "notes": ["The remaining notes are on the crystal's structure and ground state.", "A real form can lie above another if it is made at high pressure or temperature. DFT can also misrank two forms, as r²SCAN puts rutile above anatase, and hcp Co above bcc.", "r²SCAN puts the magnetic metals Cr, Fe and Co too low in energy beside many of their compounds, so one that has been made can seem unstable, most of all where that element is among its competing phases.", "A non-collinear magnetic order, of which none was calculated, may be lower.", "r²SCAN can give a metal moments that are too large, or that the real one lacks, and can choose the wrong order."], "caution": "The crystal's structure or ground state is in some doubt; see the notes after the results.", "values": {"band_gap_eV": 0.0}, "measured": ["Measured: band gap 0 eV (hexagonal, metallic, no gap)."], "structure": {"cell": {"a": 4.034, "c": 4.901}, "sites": [["Co", "2a", 0, 0, 0], ["Co", "2c", "1/3", "2/3", 0.25], ["Ge", "2d", "1/3", "2/3", 0.75]], "relaxed_in": "r²SCAN", "starting_structure": "a calculated one from the Materials Project"}, "ground_state": {"method": "r²SCAN", "program": "dft", "energy_above_hull_meV_per_atom": 138, "band_gap_eV": 0.0, "magnetic_order": "antiferromagnetic"}, "notes_on_the_results": {"notes": ["The remaining notes are on the crystal's structure and ground state.", "Another structure of this formula, one from the Materials Project in space group Pnma, lies 56 meV per atom below the crystal.", "In its magnetic order, a distortion strains the crystal by up to 1.3% and shifts atoms by up to 0.09 Å, which is averaged out in the structure that is given."]}, "run_times": {"this_property": ["HSE06 single point with band energies (12 atoms, 120 k-points, bands at 8 k-points, spin-polarised): 11 min on 16 vCPUs (AMD EPYC).", "HSE06 single point (12 atoms, 120 k-points, spin-polarised): 2.6 min on 16 vCPUs (AMD EPYC).", "Together these used 3.6 vCPU-hours."]}}